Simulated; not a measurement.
{"formula": "Te3Se", "space_group": "C2/m", "property": "orbital make-up of the electronic states", "method": {"name": "r²SCAN+rVV10, with Löwdin's projections of the states", "program": "our DFT code", "known_error": "In our tests on 61 crystals, our DFT code and VASP agreed within 0.05 eV on a centre and 1 point on a share nine times in ten, but another choice of orbitals often changes a share by 10 to 60% of itself, and typically moves a centre by 0.1 eV, or by 0.3 for an early metal's d and 0.7 for a metal's p."}, "notes": ["Our DFT code projects the states on free atoms' orbitals, made orthogonal by Löwdin's method, and our own script averages over energy, so counts and shares are approximate.", "A shell's centre is the mean energy of the middle 80% of its filled states, over all its element's atoms, and its marks are the means around their 10% and 90% points. Its count includes its share of the bonds, so a formally empty shell has one too.", "Energies are from the Fermi level, and states are counted down to −17 eV. A shell may have gaps between its marks, so its centre is a mean and needn't be a level. Weight in a distant band can pull a mark far out, and the centre too.", "Densities of states are of both spins, and are converged to about 5%, except beside narrow peaks and in dips. Those at the Fermi level are averaged over about 0.1 eV, so beside a steep edge they take in its tail.", "The rest of the states lies in shells that aren't named, such as most elements' outer s, or in no orbital, as between the atoms.", "These states are calculated without spin–orbit coupling, which would split Se 4p and Te 5p."], "values": {"filled_shells": {"Te 5s": {"electrons_per_atom": 1.9, "centre_eV": -11.54, "lower_mark_eV": -13.6, "upper_mark_eV": -6.6}, "Te 5p": {"electrons_per_atom": 3.9, "centre_eV": -3.4, "lower_mark_eV": -7.1, "upper_mark_eV": -0.8}, "Se 4p": {"electrons_per_atom": 4.3, "centre_eV": -3.39, "lower_mark_eV": -6.6, "upper_mark_eV": -0.8}}, "states_at_the_fermi_level_per_eV_per_atom": 0.51, "mean_states_per_eV_per_atom_in_ranges_from_the_fermi_level": {"−1.5 to 0 eV": 0.61, "−0.3 to 0 eV": 0.55, "0 to 0.3 eV": 0.5, "0 to 1.5 eV": 0.51}, "shares_at_the_fermi_level_percent": {"Te 5p": 69, "Se 4p": 23, "Te 5s": 4, "the rest": 4}, "states_at_the_fermi_level_per_eV_per_atom_of_its_element": {"Te 5s": 0.03, "Te 5p": 0.47, "Se 4p": 0.47}}, "structure": {"cell": {"a": 7.607, "b": 4.292, "c": 7.832, "beta": 112.33}, "sites": [["Te", "2a", 0, 0, 0], ["Te", "4i", 0.2193, 0, 0.7406], ["Se", "2d", 0, 0.5, 0.5]], "relaxed_in": "r²SCAN+rVV10", "starting_structure": "a calculated one from the Alexandria database"}, "ground_state": {"method": "r²SCAN+rVV10", "program": "our DFT code", "energy_above_hull_meV_per_atom": 98, "magnetic_order": "none"}, "notes_on_the_results": {"notes": ["Within 1.5 eV of the Fermi level the density of states, per eV and atom and averaged over about 0.1 eV, is highest (0.77) at −1.35 eV. Within 1.5 eV of the Fermi level it is lowest (0.46) at +0.40 eV."]}, "run_times": {"this_property": ["Our DFT code, r²SCAN+rVV10 single point with density of states (4 atoms, 10×10×10 k-mesh, 18×18×18 k-mesh for the density of states): 38 s on 16 vCPUs (AMD EPYC)."]}}